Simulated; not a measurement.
{"formula": "Mg3Si2O5(OH)4", "space_group": "P6_3cm", "property": "lattice thermal conductivity", "of": {"temperature_K": 300}, "method": {"name": "the phonons' Boltzmann equation with three-phonon, four-phonon and isotope scattering, and wave-like tunnelling between branches, on forces from r²SCAN+rVV10", "program": "The DFT code, phono3py 4.13 and FourPhonon 1.3, with our own scripts for the force constants", "known_error": "Our test against measurement left out runs that failed such a check."}, "notes": ["An element's sites are numbered in the order in which the structure lists them.", "Wavevectors q are in the reciprocal axes of the conventional cell.", "The remaining notes are on the crystal's structure and ground state.", "The gap in r²SCAN+rVV10 is typically 20 to 30% too narrow, by our tests."], "caution": "Some of these results are doubtful; see the notes after them.", "values": {"conductivity_W_per_m_K": null}, "structure": {"cell": {"a": 5.302, "c": 14.436}, "sites": [["Mg", "6c", 0.3316, 0, 0], ["H", "2a", 0, 0, 0.1445], ["H", "6c", 0.3471, 0, 0.3665], ["Si", "4b", "1/3", "2/3", 0.1918], ["O", "2a", 0, 0, 0.0781], ["O", "4b", "1/3", "2/3", 0.0814], ["O", "6c", 0.3344, 0, 0.4329], ["O", "6c", 0.4889, 0, 0.2336]], "relaxed_in": "r²SCAN+rVV10", "starting_structure": "a measured one from the Crystallography Open Database"}, "ground_state": {"method": "r²SCAN+rVV10", "program": "dft", "energy_above_hull_meV_per_atom": 0, "magnetic_order": "none"}, "notes_on_the_results": {"notes": ["The conductivity isn't settled, since the mesh of phonons is too coarse for it.", "The solution itself came to 15.5 W/(m K), as a mean over directions. That and the figures below may be far off, and count as no values. The force constants were fitted to the forces in 40 randomly displaced supercells, with Born charges found by perturbation theory with r²SCAN.", "By direction, the solution came to 21.3 W/(m K) in the plane of a and b, and 3.89 along c. These values by direction aren't settled, since the mesh of phonons is too coarse for them.", "The heat capacity is 2.55 MJ/(m³ K). In displacements as large as classical thermal motion's, the cubic forces are 16% of the harmonic ones. The strongest bonds set that figure, which says little of a loosely held atom. Over all the modes, most of which carry little heat, the phonons' widths are on average 7.4% of their frequencies, and would be 0.9% without four-phonon scattering. Four-phonon collisions make 16% of the scattering of those that carry the heat.", "Half of the heat is carried by phonons below 99 cm⁻¹, and nine tenths below 228, in a spectrum that reaches 3850 and whose widest gap runs from 1115 to 3794. Half is carried by free paths of over 55 nm, in modes that hold 1.1% of the heat capacity. Half is carried by phonons that are faster than 4.7 km/s, and half by those that live longer than 12 ps. These medians follow whichever modes still carry the heat, so more scattering can raise them.", "By frequency, in steps of 50 cm⁻¹ from zero, the shares of the heat are 7, 43, 22, 11, 9 and 5%, with 2% above 300. By branch, counted from the lowest at each wavevector, the first 6 carry 14, 11, 9, 5, 23 and 11%, and the other 102 together 27%.", "These are the 8 modes with the largest shares of the heat on this mesh of 147 wavevectors, each with its number of equivalent wavevectors, its frequency, speed and lifetime, and their joint share: branch 5 at q = (1/7, 0, 1/3), ×12, 98 cm⁻¹, 8.5 km/s, 16 ps, 11.9%; branch 5 at q = (1/7, 0, 0), ×6, 96 cm⁻¹, 8.7 km/s, 18 ps, 8.8%; branch 6 at q = (1/7, 0, 1/3), ×12, 100 cm⁻¹, 7.8 km/s, 13 ps, 5.9%; branch 1 at q = (1/7, 0, 0), ×6, 31 cm⁻¹, 4.1 km/s, 41 ps, 4.6%; branch 1 at q = (1/7, 0, 1/3), ×12, 52 cm⁻¹, 4.2 km/s, 21 ps, 3.9%; branch 2 at q = (1/7, 0, 1/3), ×12, 53 cm⁻¹, 4.1 km/s, 18 ps, 3.3%; branch 6 at q = (1/7, 0, 0), ×6, 101 cm⁻¹, 7.7 km/s, 14 ps, 3.1%; branch 2 at q = (1/7, 0, 0), ×6, 51 cm⁻¹, 4.2 km/s, 21 ps, 2.5%. The modes nearest Γ also stand for the longer waves that the mesh misses, so their shares, and those of the lowest frequencies, depend on the mesh. The four-phonon rates are sampled at random, so the lifetime and share of a mode that is scattered mostly that way can be far off.", "It would be 24% higher without four-phonon scattering, 2% higher with one isotope of each element, and 2% lower by relaxation times, which treat every collision as resisting the flow. Tunnelling between modes gives 6% of it, or 0.93 W/(m K), which is left out of the shares of the heat above. Our own correction for the longest sound waves, which phono3py's mesh samples poorly, gives 14% of the conductivity. In grains of 100 nm, whose walls scatter every phonon, it is 9.91 W/(m K), or 64% as much. That includes 0.94 W/(m K) of tunnelling, which was calculated again with the walls' scattering added to the modes' widths. Of the heat in those grains, tunnelling aside, half is carried below 130 cm⁻¹ and nine tenths below 264, and the lowest three branches carry 33%. Tunnelling isn't calculated again for the mean values without four-phonon scattering and with one isotope of each element, but is held at 0.93 W/(m K).", "By the fitted force constants, the lowest optical mode at Γ is 30 cm⁻¹, moving the atoms mostly perpendicular to c, with 52% of its kinetic energy on O (18% on O3 and 16% on O4), 27% on Mg and 19% on Si; and the lowest mode of the waves that double the cell, at A, is 21 cm⁻¹, moving the atoms mostly perpendicular to c, with 52% of its kinetic energy on O (18% on O3 and 17% on O4), 27% on Mg and 20% on Si. Under 40 cm⁻¹ the fit can be off by tens of cm⁻¹, and can hide a weak instability. A mode can be low because its atoms are heavy, so these shares needn't show which atom is held most loosely.", "At 300 K its phonons are strongly damped. Heat then also shifts their frequencies, which is left out, and can change the value by a third or more. The crystal is taken as perfectly ordered, and any mixing of its elements on one kind of site, as in a solid solution, would usually lower the conductivity, and greatly if their masses differ widely. The widths and the four-phonon share may be too high, and the conductivity too low, since the crystal has stiff bonds, with phonons up to 3850 cm⁻¹, and where such bonds swing, as in a molecular ion, this method can overstate four-phonon scattering. Hydrogen's zero-point motion is large, and its effect on the force constants is left out. In our test, r²SCAN gave LiH 1.5 times its measured conductivity, and NaH 3 times a pressed pellet's.", "A separate calculation of its harmonic spectrum, by frozen waves, found no imaginary mode at its own wavevectors."]}, "run_times": {"this_property": ["Drawing of randomly displaced supercells: 3 s on 4 vCPUs (Intel Xeon).", "r²SCAN+rVV10 single point, 44 runs: from 6 s (108 atoms, 4 k-points) to 34 s (180 atoms, 3 k-points) on 16 vCPUs, summing to 9.7 min.", "r²SCAN DFPT permittivity and Born charges with their ground state (36 atoms, 50 k-points, further k-points of its own for the field's response): 15 s on 16 vCPUs (AMD EPYC).", "phono3py and FourPhonon, phonon Boltzmann transport with three-phonon scattering and randomly sampled four-phonon processes, after a fit of force constants to given forces (36 atoms, 147 three-phonon q-points): 5.5 min on 16 vCPUs (AMD EPYC).", "Together these used 4.1 vCPU-hours."]}}